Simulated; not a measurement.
{"formula": "MnMoO4", "space_group": "P2/c", "property": "electronic permittivity and Born charges", "method": {"name": "HSE06 perturbation theory, with the ions held, on the structure from r²SCAN+U (U = 1.7 eV on Mn and 2.7 eV on Mo), in its magnetic order", "program": "dft", "known_error": "In our tests of HSE06 on 15 magnetic insulators, beside four in which it gave no value or didn't finish, the electronic permittivity was typically 6% from the measured one, and no crystal's mean error was much over 10%, except in two compounds of Eu, whose values were 20 and 51% too high."}, "notes": ["The indices and the reflectance, at normal incidence, hold well below the gap and above the vibrations, and the polarisability is by Clausius and Mossotti's relation. A single permittivity is a mean over directions, and the single index and the reflectance follow from the mean electronic permittivity. The principal indices are listed lowest first, and the birefringence is their spread.", "Tensors have x along a and y in the plane of a and b, and a Born tensor is that of the atom at its site's listed position, with a row for each direction of the field. An element's sites are numbered in the structure's order.", "The structure's stability wasn't tested in HSE06.", "The remaining notes are on the crystal's structure and ground state.", "In our tests on oxides of divalent Mn or Ni, the gap in r²SCAN with a U was mostly too narrow, by up to 1.8 eV.", "r²SCAN+U can choose the wrong magnetic order, or give one to a crystal that really has none."], "structure": {"cell": {"a": 4.803, "b": 5.765, "c": 4.958, "beta": 90.62}, "sites": [["Mn", "2e", 0, 0.1867, 0.25], ["Mo", "2f", 0.5, 0.6864, 0.25], ["O", "4g", 0.248, 0.1242, 0.6015], ["O", "4g", 0.2874, 0.3966, 0.0542]], "relaxed_in": "r²SCAN+U (U = 1.7 eV on Mn and 2.7 eV on Mo)", "starting_structure": "a calculated one from the Materials Project"}, "values": {"electronic_permittivity": 5.53, "refractive_index": 2.35, "principal_refractive_indices": [2.226, 2.372, 2.449], "birefringence": 0.223, "reflectance_below_the_gap": 0.162, "electronic_polarisability_Å3_per_formula_unit": 9.85, "electronic_permittivity_tensor": [[5.66, 0, 0.11], [0, 4.95, 0], [0.11, 0, 5.96]], "born_charges_e": [{"site": "Mn", "mean": 2.82, "tensor": [[3.37, 0, -0.04], [0, 2.48, 0], [-0.04, 0, 2.6]]}, {"site": "Mo", "mean": 6.17, "tensor": [[5.32, 0, -0.1], [0, 5.62, 0], [0.3, 0, 7.57]]}, {"site": "O1", "mean": -2.12, "tensor": [[-2.45, -1.27, -0.84], [-1.25, -2.1, -0.65], [-1.07, -0.57, -1.82]]}, {"site": "O2", "mean": -2.37, "tensor": [[-1.89, -0.25, 0.91], [-0.18, -1.95, -0.87], [0.94, -0.99, -3.27]]}]}, "measured": ["Measured on MnMoO4 (C2/m): refractive index 2.11 (mean index, strongly birefringent)."], "ground_state": {"method": "r²SCAN+U", "program": "dft", "energy_above_hull_meV_per_atom": 0, "magnetic_order": "antiferromagnetic"}, "run_times": {"this_property": ["HSE06 single point (24 atoms, 18 k-points, spin-polarised): 76 s on 16 vCPUs (Intel Xeon).", "HSE06 DFPT permittivity and Born charges with their ground state (24 atoms, 18 k-points, spin-polarised): 17 min on 32 vCPUs (AMD EPYC).", "Together these used 9.4 vCPU-hours."]}}